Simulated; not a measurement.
{"formula": "Ba2LaBiO6", "space_group": "C2/m", "property": "point defect", "of": {"defect": "Sn on Bi's site"}, "method": {"name": "HSE06 supercell at one k-point, with the atoms held where r²SCAN left them after a search in PBEsol, and corrected for its size", "program": "VASP 6.6.1, with our DFT code for the band gap and the permittivities, and pydefect 0.10.1 for the correction", "known_error": "Only two deep acceptors' levels were checked, which were 0.06 and 0.13 eV deeper than measured; it binds localised holes less deeply than our study in r²SCAN, by up to 2 eV in the widest gaps."}, "notes": ["Charges from +3 to −1 were calculated, in a supercell of 60 atoms whose images lie 10.7 Å apart. There, at one mean-value k-point, away from Γ, VASP relaxed 13 defect structures with PBEsol, and then, with r²SCAN, the best at each charge that the defect held. A relaxation stops, often at its first step in the second functional, once it is predicted to gain under 4 meV more in the first or 8 meV in the second, and that gain is counted. One that runs out of steps may have up to 50 meV left. The size correction (after Kumagai and Oba) uses a static permittivity of 19 to 29 by axis.", "This Sn has no valence electron left to give once the defect's charge is −1, so at +1 the further holes are on the host's atoms, some of which may have formed a new bond. Only the nearest neighbours are listed, so longer bonds may be left out.", "In such a compound of Bi, HSE06's gap may be too wide as well as too narrow, and the levels' depths err with it.", "The remaining notes are on the crystal's structure and ground state.", "The gap in r²SCAN is typically 20 to 30% too narrow, by our tests."], "caution": "Some of these results are doubtful; see the notes after them.", "structure": {"cell": {"a": 10.715, "b": 6.205, "c": 6.27, "beta": 125.11}, "sites": [["Ba", "4i", 0.2475, 0, 0.739], ["La", "2a", 0, 0, 0], ["Bi", "2d", 0, 0.5, 0.5], ["O", "4i", 0.266, 0, 0.1887], ["O", "8j", 0.043, 0.2613, 0.3099]], "relaxed_in": "r²SCAN", "starting_structure": "a calculated one from the Materials Project"}, "values": {"host_band_gap_eV": 3.5, "stable_charges": [1, -1], "transition_levels": [{"charges": "+1/-1", "above_valence_band_eV": 1.09, "below_conduction_band_eV": 2.4}]}, "ground_state": {"method": "r²SCAN", "program": "our DFT code", "energy_above_hull_meV_per_atom": 0, "magnetic_order": "none"}, "notes_on_the_results": {"notes": ["VASP then ran HSE06 on four of the defect's structures and on the perfect cell, with the atoms held. Those are the states that were stable in r²SCAN or might become so, and the hybrid hasn't tested any other charge. The valence-band top is the perfect cell's highest level, moved by r²SCAN's step from its k-point to the true top, and the gap of 3.5 eV is HSE06's by our DFT code. These values leave out spin–orbit coupling, which narrows the ground state's gap by 0.03 eV.", "As the Fermi level rises through the gap, the defect's charge goes from +1 to −1. (+1/−1) lies 1.09 eV above the valence-band top and 2.40 eV below the conduction-band bottom. It takes more than one electron at once (negative U), and there the charge 0 lies 0.27 eV higher.", "Counting from the valence-band top, the study from r²SCAN's energies, in the same gap, has (+1/0) unsettled at 0.90 eV; (0/−1) at 1.12 eV. That study's energy at a charge of 0 isn't plain r²SCAN's, whose self-interaction tends to spread a carrier. The trapped hole's energy is taken from its orbital, as calculated in the same structure without that carrier.", "At a charge of −1, it has 6 O at 2.09 Å, where Bi had 6 O at 2.11 Å. At a charge of +1, it has 6 O at 2.00 to 2.25 Å, where Bi had 6 O at 2.11 Å, and 2 O atoms have moved 0.9 Å off their sites.", "With self-interaction taken out, the study in r²SCAN traps a hole 1.12 eV from the valence-band top, at a charge of 0. Methods can differ by half an eV or more on such a carrier, even on one structure."]}, "run_times": {"this_property": ["Our DFT code, r²SCAN single point (10 atoms, 60 k-points): 8 s on 4 vCPUs (AMD EPYC).", "Our DFT code, HSE06 single point with band energies (10 atoms, 60 k-points, bands at 6 k-points): 86 s on 16 vCPUs (AMD EPYC).", "Our DFT code, r²SCAN single point with band energies (10 atoms, 5×5×5 k-mesh, bands at 4 k-points): 12 s on 4 vCPUs (AMD EPYC).", "Our DFT code, r²SCAN DFPT Γ-point phonons, permittivity and Born charges with their ground state (10 atoms, 96 k-points, further k-points of its own for the field's response): 30 s on 16 vCPUs (AMD EPYC).", "pydefect, finite-size charge corrections, 20 runs: 2 to 3 s each on 4 vCPUs, summing to 45 s.", "Its runs, timed or not, include those on the perfect crystal, and the semilocal search for the defect's structures."]}}